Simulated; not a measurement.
{"formula": "AgZn5Al", "space_group": "C2/c", "property": "optical response and colour of a metal", "method": {"name": "r²SCAN", "program": "dft", "known_error": "In our tests on 21 metals, its reflectance near 633 nm missed the measured one by 4 percentage points in the median, but by 19 to 28 in copper, TiN and AuAl₂, and in an earlier test by 38 in VN."}, "notes": ["The spectrum is that of independent particles, without local fields or spin–orbit coupling. The free electrons' damping isn't calculated, but taken as 0.1 eV. The transitions between bands are smeared by 0.1 eV, and their lifetimes, which would smooth peaks and dips, are left out.", "A reflectance is a flat surface's at normal incidence, and the colour is that of its mirror reflection in daylight. They and ε are means over polarisations. The film is free-standing and has that mean ε, and the sunlight is AM1.5G. The sphere is far smaller than the wavelength, and a value for a range is a mean over photon energy.", "The lowest plasmon is taken as the first energy at which ε₁ rises through zero with an ε₂ under 2, or under 5 if that zero is sharp. The strongest peak of energy loss can lie far higher. Over 8 eV ε₁ often grazes zero, so the plasmon can be many eV wide, and another zero could have counted. Its energy hasn't been tested against measurement."], "structure": {"cell": {"a": 8.602, "b": 10.506, "c": 5.089, "beta": 106.86}, "sites": [["Ag", "4c", 0.25, 0.25, 0], ["Zn", "4e", 0, 0.6124, 0.25], ["Zn", "8f", 0.0268, 0.1311, 0.5115], ["Zn", "8f", 0.2503, 0.0066, 0.3652], ["Al", "4e", 0, 0.3531, 0.25]], "relaxed_in": "r²SCAN", "starting_structure": "a calculated one from the Alexandria database"}, "values": {"unscreened_plasma_energy_of_free_electrons_eV": 6.16, "least_unscreened_plasma_energy_over_polarisations_eV": 5.99, "polarisation_of_plasmon_and_onset": "none, as they are those of the mean ε", "lowest_plasmon_eV": 11.88, "interband_onset_eV": null, "reflectance_percent": {"450 nm": 77, "550 nm": 75, "633 nm": 74, "650 nm": 73}, "permittivity_at_633_nm": {"ε1": -21, "ε2": 42}, "interband_ε2": {"0.5 eV": 79, "0.75 eV": 57, "1 eV": 50, "1.25 eV": 51, "1.5 eV": 48, "2 eV": 40, "3 eV": 14, "5 eV": 2.3}, "plasmonic_quality_−ε1/ε2_at_633_nm": 0.49, "colour_CIELAB": {"L*": 90, "a*": 0, "b*": -2, "C*": 2}, "sunlight_absorbed_by_an_opaque_piece_percent": 25, "daylight_through_a_10_nm_film_percent": 9, "width_of_hyperbolic_range_eV": 0.0, "absorption_of_a_small_sphere_in_water_um2_per_um3": {"400 to 700 nm": 6.8, "700 to 1350 nm": 2.8}, "mean_interband_ε2_from_800_to_2500_nm": 55}, "ground_state": {"method": "r²SCAN", "program": "dft", "energy_above_hull_meV_per_atom": 82, "magnetic_order": "none"}, "notes_on_the_results": {"notes": ["The free electrons' plasma energy is 6.16 eV (6.4 along b, 6.1 at 31° from c and 6.0 at 48° from a). With the transitions between bands, the lowest plasmon lies at 11.88 eV, where the mean ε₁ rises through zero and ε₂, with the free electrons' part, is 0.92.", "The mean ε₂ of the transitions between bands is already over 1 at 0.3 eV, the lowest energy that is looked at, so no onset is given. A clear window, in which it stays under 1 just above the plasmon, is looked for only where the plasmon lies under 5 eV.", "At 633 nm, depending on the polarisation, the reflectance runs from 70 to 78%, a contrast of 8 points.", "The absorption of a small sphere of it in water has no strong, clear peak between 0.5 and 5 eV, but rises to 109 μm² per μm³ by 5 eV. The sphere's plasmon needs ε₁ near −3.5 and a small ε₂."]}, "run_times": {"this_property": ["r²SCAN single point with independent-particle optics (14 atoms, 288 k-points, 151 bands, k·p interpolation between the k-points): 2.0 min on 16 vCPUs (Intel Xeon)."]}}